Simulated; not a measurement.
{"step": "OCHNCHC(O)O* → OCHNCHCO* + O*", "face": "Cu(111)", "about": "Part of a network of reactions for the thermal atomic layer deposition of Cu on itself. The slab was cut from the crystal at rev-vdW-DF2's lattice (a = 3.608 Å), and is 6.2 Å thick, with its lowest 50% of atoms held. In rev-vdW-DF2's tests of this slab with Cl, CO and an adatom, a finer k-mesh than the energies' moved an energy of adsorption by up to 0.02 eV (1.4%), a wider cell (where the site was the same) by 0.03 eV (2.2%), and more held layers by 0.04 eV (3.0%), where the percentages are of those energies' mean size.", "method": "Plane-wave PAW DFT in our DFT code. rev-vdW-DF2 made the structures and vibrations, from starts that learned potentials proposed, and r²SCAN+rVV10, optB88-vdW and RPBE are single points on those structures. optB88-vdW is close kin to rev-vdW-DF2, so their agreement shows little, and RPBE has no dispersion, so it binds large fragments too weakly. A star marks what is adsorbed. Each fragment is alone in its cell on a clean face, where a film that grows is crowded and rough. Energies are electronic, with no zero-point energy unless they say so. The slab is Cu64, with its lowest 32 atoms held, in a cell of 0.90 nm² by 22.5 Å, with a dipole correction. Its k-mesh is 2×2 shifted for structures and 4×4 shifted for energies, which are extrapolated from a Gaussian smearing of 0.2 eV. Each energy had a search for lower electronic states. rev-vdW-DF2's also tested for a magnet, and the other methods have spin only where it found one. Wavenumbers are with the slab held still, so by the reduced mass the stretch of a bond to one of its atoms is too low, by up to about half where that atom is much the lighter. Reactants and products are each at their lowest found, and apart, from runs that aren't among those timed here. Atoms count as bonded within 1.22 times the sum of their covalent radii plus 0.1 Å, and hollows of different stacking aren't told apart.", "search": "The learned potential PET-MAD began 18 scans and 40 guesses with the bonds half made, and refined the lowest, which it also tried at 24 other places. Another learned potential climbed from 32 copies of the lowest tops. DFT tried 3 of the lowest paths, and a lower one may exist. Moves between sites and conformers are taken to be faster than the step. One calculator jumped between all these structures, which is the likely cause of any warning on its trajectory's energy.", "known_errors": ["Against 15 barriers of small molecules on Ru, Rh, Ir and NiAl, derived from measurements (three are those of functionals that match molecular beams, one of them RPBE), the mean absolute error was 0.41 eV (46% of the mean size) in rev-vdW-DF2, 0.50 (55%) in r²SCAN+rVV10, 0.35 (39%) in optB88-vdW and 0.16 (18%) in RPBE. On average rev-vdW-DF2 put the 7 from the gas 0.56 eV (77%) too low, the 5 splittings on the surface 0.29 eV (31%) too low and the 3 recombinations 0.28 eV (22%) too high. In rev-vdW-DF2, 29 differences between them of over 0.2 eV (0.87 on average) were 58% off, and 86% had the right sign. So rev-vdW-DF2 missed our pass mark (0.2 eV and 25%, with differences under 50% off and 85% right in sign). RPBE met it. Trends between faces are barely tested. No measured case had a halogen, a precursor or a large ligand, or was on Mo or a silicide.", "A random 162 steps were searched again on PET-MAD alone, about three times as hard and from another seed. In rev-vdW-DF2 its top was over 0.1 eV lower (about 14% of a typical barrier) in 24, and that much higher in 11. Only 10 of the lower ones were converged saddles that lead to the products, and those were at most 0.5 eV lower.", "As a test of the program alone, VASP made r²SCAN+rVV10 single points on the same structures for 1099 steps of smaller fragments without spin. Its barriers differed from our DFT code's by a mean 0.004 eV (0.6% of their mean size), and by at most 0.03."], "outcome": "The top is a saddle that was converged on DFT's forces, with a negative curvature along its mode. DFT relaxations from its two sides gave the structures before and after it. Those could stop at 0.05 eV/Å, so either may be a shelf and no true minimum.", "top_above_the_reactants_eV": {"rev-vdW-DF2": 0.95, "r²SCAN+rVV10": 1.04, "optB88-vdW": 0.88, "RPBE": 0.83, "range": "0.21 eV, 23% of their mean size (0.16 eV without RPBE)"}, "reaction_energy_eV": {"rev-vdW-DF2": 0.71, "r²SCAN+rVV10": 0.71, "optB88-vdW": 0.69, "RPBE": 0.7, "range": "0.02 eV, 3% of their mean size (0.02 eV without RPBE)", "signs": "agree"}, "rates": {"about": "By transition-state theory, at kT/h over the highest in free energy of the top and the two sides, with no tunnelling, diffusion or count of equivalent paths. Where two fragments meet, a constant is per site, and is to be multiplied by both coverages. The adsorbate's atoms vibrate harmonically on a rigid slab, with imaginary modes and those under 50 cm⁻¹ raised to that, which understates the entropy of what is loosely bound.", "°C": [200, 300, 400], "forward": {"rev-vdW-DF2_zero_point_change_to_the_top_eV": -0.05, "rev-vdW-DF2_prefactor_over_the_top_at_300_°C_per_s": "1.2e+13", "log10_rate_constant_per_s": {"rev-vdW-DF2": [3.4, 5.2, 6.4], "r²SCAN+rVV10": [2.4, 4.4, 5.7], "optB88-vdW": [4.1, 5.7, 6.9], "RPBE": [4.7, 6.2, 7.3], "range": [2.3, 1.8, 1.6], "range_without_RPBE": [1.7, 1.3, 1.2]}}, "backward": {"rev-vdW-DF2_zero_point_change_to_the_top_eV": 0.01, "rev-vdW-DF2_prefactor_over_the_top_at_300_°C_per_s": "8.2e+12", "log10_rate_constant_per_s": {"rev-vdW-DF2": [10.3, 10.8, 11.1], "r²SCAN+rVV10": [9.2, 9.9, 10.4], "optB88-vdW": [10.7, 11.1, 11.4], "RPBE": [11.4, 11.7, 11.9], "range": [2.2, 1.8, 1.5], "range_without_RPBE": [1.5, 1.2, 1.0]}}}, "in_rev-vdW-DF2": {"apart": {"OCHNCHC(O)O*": "O to 1 Cu (×3); N to 2 Cu; C to 1 Cu", "O*": "O to 3 Cu", "OCHNCHCO*": "O to 1 Cu (×2); C to 2 Cu; N to 1 Cu"}, "along_the_path": {"before": {"eV_against_the_top_on_the_structures_mesh": -0.77, "parting_C7–O8_Å": 1.37, "bonded": "O to 1 Cu; N to 2 Cu; C to 1 Cu; O to 2 Cu"}, "top": {"eV_against_the_top_on_the_structures_mesh": 0.0, "parting_C7–O8_Å": 2.5, "bonded": "O to 1 Cu; N to 1 Cu; C to 1 Cu; O to 3 Cu"}, "after": {"eV_against_the_top_on_the_structures_mesh": 0.0, "parting_C7–O8_Å": 2.74, "bonded": "O to 1 Cu; N to 1 Cu; C to 1 Cu; O to 3 Cu"}}, "at_the_top": {"bonds_to_the_slab_Å": {"O1–Cu(s)": [2.05], "N4–Cu(s)": [1.98], "C5–Cu(s)": [2.26], "O8–Cu(s)": [1.9, 1.91, 1.93]}, "own_bonds_Å": {"O1–C2": 1.26, "C2–H3": 1.11, "C2–N4": 1.34, "N4–C5": 1.43, "C5–H6": 1.1, "C5–C7": 1.37, "C7–O9": 1.16}, "bader_charge_e": -1.47, "bader_charges_e": {"O1": -1.13, "C2": 1.33, "H3": 0.06, "N4": -1.12, "C5": 0.34, "H6": 0.09, "C7": 0.97, "O8": -0.98, "O9": -1.05}, "work_function_eV": {"clean": 5.02, "with_it": 4.6}, "d_band_centre_of_the_bonded_atoms_when_clean_eV": -2.44, "largest_move_of_a_slab_atom_Å": 0.15, "wavenumbers_cm-1": "41i 70 90 117 147 195 235 260 293 354 364 407 431 459 555 637 726 936 967 1106 1275 1293 1338 1504 2062 2920 2987", "structure_Å": "O1 0.00 0.00 2.12; C2 -0.05 -1.19 2.52; H3 0.27 -1.42 3.56; N4 -0.45 -2.21 1.76; C5 -0.27 -3.56 2.21; H6 -1.15 -4.08 2.62; C7 0.90 -4.05 2.72; O8 2.43 -2.82 1.18; O9 1.71 -4.68 3.26; Cu(s) -0.10 0.25 0.09; Cu(s) -1.40 -2.02 0.03; Cu(s) -0.12 -4.36 0.10; Cu(s) 2.47 -4.33 0.03; Cu(s) 1.17 -1.98 -0.02; Cu(s) 3.80 -2.01 0.12"}}, "run_times": ["a search for a fragment's poses with the learned potential PET-MAD (73 atoms): 586 s on 16 vCPUs (AMD EPYC).", "a search for a step's saddles with the learned potential PET-MAD (73 atoms): 791 s on 16 vCPUs (AMD EPYC).", "rev-vdW-DF2 search for a saddle and its ends in our DFT code, with the learned potential PET-MAD choosing the steps (73 atoms): 456 s on 16 vCPUs (AMD EPYC).", "rev-vdW-DF2 relaxation of a slab in our DFT code (64 atoms): 33 s on 16 vCPUs (AMD EPYC).", "rev-vdW-DF2 single point on a slab in our DFT code, with a search for lower electronic states, 3 runs (64 to 73 atoms): 61 to 636 s each on 16 vCPUs (AMD EPYC, Intel Xeon).", "r²SCAN+rVV10 single point on a slab in our DFT code, with a search for lower electronic states, 2 runs (64 to 73 atoms): 156 to 201 s each on 16 vCPUs (AMD EPYC).", "optB88-vdW single point on a slab in our DFT code, with a search for lower electronic states, 2 runs (64 to 73 atoms): 51 to 76 s each on 16 vCPUs (AMD EPYC).", "RPBE single point on a slab in our DFT code, with a search for lower electronic states, 2 runs (64 to 73 atoms): 42 to 96 s each on 16 vCPUs (AMD EPYC, Intel Xeon).", "searches for saddles and their ends with a learned potential, and not DFT (73 atoms): 16 s on one shared H100.", "rev-vdW-DF2 force constants of an adsorbate by finite differences in our DFT code, 2 runs (73 atoms): 417 to 1,296 s each on 16 vCPUs (AMD EPYC, Intel Xeon)."]}